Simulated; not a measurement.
{"formula": "FeOsO4", "space_group": "I4_1md", "property": "band gap", "method": {"name": "HSE06, without phonons or spin–orbit coupling", "program": "dft", "known_error": "In our tests on 44 magnetic insulators of 3d metals, HSE06 missed the measured gap, mostly an edge of absorption, by 0.7 eV on average, and was usually too wide."}, "notes": ["HSE06 with spin–orbit coupling isn't set up here for magnets.", "Spin–orbit coupling, which is left out, may change this gap.", "An atomic sphere holds only a third to three quarters of a 4d or 5d ion's spin.", "Coordinates of k are in the reciprocal axes of the conventional cell.", "The remaining notes are on the crystal's structure and ground state.", "The ground state's two gaps alone don't show whether spin–orbit coupling has inverted the bands.", "The magnetic orders were compared without spin–orbit coupling, which is strong on Os, and can change which is lowest.", "r²SCAN+U can choose the wrong magnetic order, or give one to a crystal that really has none."], "caution": "Some of these results are doubtful; see the notes after them.", "values": {"band_gap_eV": 1.33, "gap_type": "indirect", "valence_top_at": "zone-boundary point k = (1, 0, 0)", "conduction_bottom_at": "Γ", "least_direct_gap_eV": 1.38, "least_direct_gap_at": "zone-boundary point k = (1, 0, 0)", "band_gap_with_spin_orbit_eV": null, "sizes_of_the_largest_moments_within_atomic_spheres_μB": {"Fe": 3.97, "Os": 1.29, "O": 0.14}}, "structure": {"cell": {"a": 6.481, "c": 6.088}, "sites": [["Fe", "4a", 0, 0, 0], ["Os", "4a", 0, 0, 0.4872], ["O", "8b", 0, 0.198, 0.2507], ["O", "8b", 0, 0.1982, 0.7312]], "relaxed_in": "r²SCAN+U (U = 2.5 eV on Fe)", "starting_structure": "a calculated one from the Open Quantum Materials Database"}, "ground_state": {"method": "r²SCAN+U", "program": "dft", "energy_above_hull_meV_per_atom": 6, "band_gap_eV": 0.15, "band_gap_with_spin_orbit_eV": 0.08, "magnetic_order": "antiferromagnetic"}, "notes_on_the_results": {"notes": ["HSE06 can hold up moments and open a false gap in a compound of a 4d or 5d metal that is really a metal, as many ruthenates and molybdates are.", "The remaining notes are on the crystal's structure and ground state.", "The crystal lies 6 meV per atom above another structure of this formula, one from our own calculations in space group P2_12_12."]}, "run_times": {"this_property": ["HSE06 single point with band energies, 2 runs (12 atoms, 4×4×4 k-mesh, spin-polarised): 18 s (bands at 1 k-point) and 28 s (bands at 3 k-points) on 16 vCPUs (AMD EPYC)."]}}